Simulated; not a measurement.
{"formula": "Tl6NpCl12", "space_group": "P-1", "property": "relaxed structure and formation energy", "method": {"name": "r²SCAN+U (U = 1 eV on Np)", "program": "dft", "known_error": "On 18 oxides and halides of Np and Pu in our tests, each left out of the fit of its elements' energies, it missed measured formation enthalpies by 0.04 eV per atom on average, but, partly against estimated enthalpies, it put some halides 0.05 to 0.27 too low."}, "notes": ["A learned potential took the relaxation's first steps, and DFT finished it. No distortion of lower symmetry was looked for, except any that an order of spins or orbitals brings, so the crystal may be unstable against one.", "The values with spin–orbit coupling rest on a further run, with no atom moved and the spins started along c. All the others leave it out.", "The hull is built from a list of measured and predicted phases of these elements, in the same method. Most of those were relaxed by a learned potential and then loosely by DFT, which in a few left the potential's cell as it was.", "The energies of the metals with a U, and of O₂, F₂ and Cl₂, each have a shift that is fitted to measured formation enthalpies.", "In our tests on halides, partly against estimated enthalpies, the method favoured trivalent Np too much, by up to 0.25 eV per atom, which bears on the energy above the hull.", "A label such as Tl1 counts that element's sites, in the structure's order.", "The formation energy is relative to hcp Tl, Np's fitted energy and Cl₂'s fitted energy.", "Our list of phases has no other structure of this formula, so none was compared.", "The moments on neptunium are the spins alone, without the orbital moment, which opposes the spin and is usually as large or larger. The real moments on neptunium, and their order, may be quite different, or they may vanish.", "Neptunium has no stable isotope, so this crystal is radioactive.", "The formation energy isn't corrected for spin–orbit coupling.", "In our tests on NpO₂ and PuO₂, the gap in r²SCAN+U was 0.9 to 1.4 eV too narrow (against the measured gaps in McCleskey et al., J. Appl. Phys. 113, 013515, 2013).", "r²SCAN+U can choose the wrong magnetic order, or give one to a crystal that really has none."], "caution": "Some of these results are doubtful; see the notes after them.", "values": {"formation_energy_eV_per_atom": -1.357, "energy_above_hull_meV_per_atom": 43, "band_gap_eV": 1.5, "gap_is_direct": false, "least_direct_gap_eV": 1.54, "density_g_per_cm3": 4.89, "volume_Å3_per_atom": 33.76, "magnetic_order": "ferrimagnetic", "kind_of_order_is_decided_in_this_method": false, "net_moment_μB_per_formula_unit": 0.0, "band_gap_with_spin_orbit_eV": 1.52, "dimensions_of_bonding": 3, "is_polar": false, "nearest_neighbours_Å": {"Tl–Cl": 2.49, "Np–Cl": 2.6}, "neighbours": {"Tl1": "3 Cl (1 at 2.90, 1 at 2.98 and 1 at 3.41 Å, the nearest two 80° apart) [TlCl₃, with angles of 77, 80 and 112°; 3 more Cl at 3.52 to 3.60 Å]", "Tl2": "6 Cl (4 at 2.49 to 2.57 and 2 at 2.92 to 3.00 Å)", "Tl3 and Tl4": "7 Cl at 3.01 to 3.59 Å", "Tl5": "7 Cl at 3.07 to 3.38 Å", "Tl6": "5 Cl (1 at 2.89 and 4 at 3.26 to 3.39 Å) [1 more Cl at 3.62 Å]", "Np1 and Np2": "6 Cl at 2.60 to 2.67 Å [NpCl₆ octahedron, angles 86 to 94°]", "Cl1, Cl2 and Cl8": "1 Np at 2.60 to 2.67 Å and 2 Tl at 3.00 to 3.32 Å", "Cl3 and Cl7": "1 Np at 2.60 Å and 3 Tl at 3.22 to 3.59 Å", "Cl4": "1 Np at 2.66 Å and 1 Tl at 2.92 Å", "Cl5 and Cl6": "3 Tl (1 at 2.50 to 2.53 and 2 at 3.10 to 3.27 Å)", "Cl9": "4 Tl (1 at 2.57 and 3 at 3.11 to 3.39 Å)", "Cl10": "4 Tl (1 at 2.90, 1 at 3.01 and 2 at 3.07 Å)", "Cl11": "4 Tl (1 at 2.49 and 3 at 3.27 to 3.44 Å)", "Cl12": "4 Tl at 2.89 to 3.27 Å"}, "lowest_mixture_of_other_formulas": [{"formula": "Tl2Cl3", "space_group": "Pnma", "share_of_atoms": 0.526, "formation_energy_eV_per_atom": -1.093, "structure_is_from": "the Materials Project"}, {"formula": "Tl2NpCl6", "space_group": "P2_1/c", "share_of_atoms": 0.474, "formation_energy_eV_per_atom": -1.741, "structure_is_from": "Alexandria"}], "energy_above_that_mixture_meV_per_atom": 43}, "structure": {"cell": {"a": 8.569, "b": 8.768, "c": 17.839, "alpha": 96.44, "beta": 101.09, "gamma": 99.44}, "sites": [["Tl", "2i", 0.1257, 0.3162, 0.3014], ["Tl", "2i", 0.1722, 0.2978, 0.7903], ["Tl", "2i", 0.3016, 0.6369, 0.0695], ["Tl", "2i", 0.3435, 0.6247, 0.5657], ["Tl", "2i", 0.364, 0.8717, 0.347], ["Tl", "2i", 0.3687, 0.8083, 0.8284], ["Np", "1a", 0, 0, 0], ["Np", "1b", 0, 0, 0.5], ["Cl", "2i", 0.0043, 0.0654, 0.6502], ["Cl", "2i", 0.0378, 0.3018, 0.0352], ["Cl", "2i", 0.0569, 0.2924, 0.4821], ["Cl", "2i", 0.0576, 0.0267, 0.8605], ["Cl", "2i", 0.1021, 0.6479, 0.2027], ["Cl", "2i", 0.2087, 0.4982, 0.7006], ["Cl", "2i", 0.3081, 0.9947, 0.5248], ["Cl", "2i", 0.3086, 0.0016, 0.048], ["Cl", "2i", 0.3448, 0.4784, 0.9116], ["Cl", "2i", 0.3845, 0.5521, 0.3992], ["Cl", "2i", 0.3992, 0.1586, 0.7788], ["Cl", "2i", 0.4126, 0.1816, 0.2764]], "relaxed_in": "r²SCAN+U (U = 1 eV on Np)", "before_relaxation": {"source": "a calculated one from the Alexandria database", "space_group": "R-3", "cell": {"a": 13.752, "c": 12.961}, "sites": [["Tl", "18f", 0.0269, 0.2444, 0.6226], ["Np", "3a", 0, 0, 0], ["Cl", "18f", 0.0269, 0.2139, 0.3895], ["Cl", "18f", 0.0465, 0.1685, 0.89]]}}, "notes_on_the_results": {"notes": ["The crystal's relaxation began in space group R-3 with 19 atoms in the primitive cell, and didn't keep that symmetry.", "Through its 3 to 7 Cl, each Tl shares edges with 2 to 7 Tl and 0 to 1 Np, and corners with 3 to 5 Tl and 1 to 2 Np. Through its 6 Cl, Np1 shares edges with 2 Tl, and corners with 6 Tl. Through its 6 Cl, Np2 shares edges with 4 Tl, and corners with 8 Tl.", "The magnetic order is undecided, since the states that were compared may fill their orbitals differently. Its opposed Np moments are equal, as in an antiferromagnet, and it counts as ferrimagnetic only because no symmetry relates their sites.", "Against the structure on which the magnetic orders were first compared, the lowest one's relaxation strains the crystal by up to 6.5% and shifts atoms by up to 1.17 Å.", "Relaxed from the crystal's structure, a start with parallel spins ends as low or lower, so the magnetic order is in doubt.", "The starting structure's symmetry leaves electrons in a partly filled degenerate level, so strains that split it were tried too, and led to this state.", "Spin–orbit coupling, which the search of orders leaves out, splits an f shell's levels by itself, so the real crystal may gain nothing by distorting.", "Occupations of the f shells' natural orbitals, out of 1 for each spin, with U = 1 eV on Np: Np1, majority 1.00 × 3, 0.16, 0.15, 0.13, 0.00 and minority 0.10 × 2, 0.09, 0.03 × 2, 0.02, 0.00; Np2, majority 1.00 × 3, 0.16 × 2, 0.12, 0.00 and minority 0.11, 0.10, 0.08, 0.03 × 2, 0.02, 0.00. These 5f orbitals are found without spin–orbit coupling, which would mix them, so the real states are combinations of them.", "The electrons with a U may settle in several states, and this is the lowest that a search found in this cell. The orbitals with a U have less symmetry than the starting structure, and the atoms were free to follow. An order of f orbitals can distort a crystal far more here than it really does.", "The band gap runs from the top of the valence bands at Γ in the spin of the negative moments to the bottom of the conduction bands at the zone-boundary point k = (0, 0, 0.5) in the other. At their nearest, the two edges' k-points lie 0.18 Å⁻¹ apart. The least direct gap within one spin lies at the zone-boundary point k = (0, 0, 0.5). Here k is in the reciprocal axes of the conventional cell."]}, "run_times": {"relaxation_and_ground_state": ["The learned potential PET-OMat, first guess at the structure, which DFT may not use (19 atoms): 10 s on 4 vCPUs (AMD EPYC).", "r²SCAN+U single point, 53 runs: from 25 s (19 atoms, 4×4×4 k-mesh, spin-polarised, light settings) to 16 min (38 atoms, 36 k-points, spin-polarised) on 16 vCPUs, summing to 2.2 h.", "r²SCAN+U single point, 2 runs (19 atoms, light settings): 72 s (54 k-points) and 80 s (3×3×3 k-mesh, spin-polarised) on 4 vCPUs (Intel Xeon).", "r²SCAN+U single point, 2 runs (38 atoms, spin-polarised): 9.0 min (40 k-points) and 9.9 min (80 k-points) on 32 vCPUs (Intel Xeon).", "r²SCAN+U search for the lowest filling of the orbitals, 2 runs (19 atoms, spin-polarised, light settings): 2.7 min (8 k-points) and 15 min (2×2×2 k-mesh) on 4 vCPUs (Intel Xeon).", "r²SCAN+U search for the lowest filling of the orbitals, 2 runs (38 atoms, 4 k-points, spin-polarised, light settings): 50 s to 1.8 min each on 16 vCPUs.", "r²SCAN+U relaxation, with its SCF unconverged, 3 runs (spin-polarised): from 3.5 min (19 atoms, 4×4×4 k-mesh) to 11 min (38 atoms, 18 k-points) on 16 vCPUs (Intel Xeon), summing to 22 min.", "r²SCAN+U relaxation, 20 runs (spin-polarised): from 76 s (19 atoms, 36 k-points, 2 steps) to 68 min (38 atoms, 18 k-points, 30 steps) on 16 vCPUs, summing to 5.5 h.", "r²SCAN+U relaxation, 5 runs (38 atoms, spin-polarised): from 11 min (80 k-points, 2 steps) to 53 min (18 k-points, 20 steps) on 32 vCPUs (Intel Xeon), summing to 2.6 h.", "r²SCAN+U relaxation, unconverged (19 atoms, 75 k-points, spin-polarised, 30 steps): 1.8 h on 32 vCPUs (Intel Xeon).", "r²SCAN+U relaxation, unconverged (38 atoms, 18 k-points, spin-polarised, 30 steps): 85 min on 16 vCPUs (Intel Xeon).", "r²SCAN+U single point with band energies, 3 runs (38 atoms, spin-polarised): from 5.0 min (36 k-points, bands at 52 k-points) to 14 min (36 k-points, bands at 36 k-points) on 16 vCPUs (Intel Xeon), summing to 26 min.", "r²SCAN+U+SOC single point with band energies (38 atoms, 9 k-points, bands at 19 k-points): 18 min on 32 vCPUs (Intel Xeon).", "Together these used 322 vCPU-hours."]}}